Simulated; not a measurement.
{"formula": "ZrCu4Ga", "space_group": "F-43m", "property": "electric field gradients and quadrupole couplings", "method": {"name": "r²SCAN", "program": "dft", "known_error": "In our tests on 74 crystals, 83 quadrupole couplings of various elements lay typically 10% from the measured ones, and within 25% four times in five, though small ones can be far off."}, "notes": ["The gradients are for atoms at rest. Vzz is the tensor's principal value of largest size. A coupling is the size of eQVzz/h, for the isotope's tabulated quadrupole moment Q (Stone, IAEA, INDC(NDS)-0833, 2021)."], "values": {"sites": {"Zr": {"Vzz_1e21_V_per_m2": 0.0}, "Cu": {"Vzz_1e21_V_per_m2": -5.8, "asymmetry": 0.0, "Vzz_axis": "along ⟨111⟩", "isotope": "63Cu", "quadrupole_coupling_size_MHz": 30.9, "highest_NQR_line_MHz": 15.4}, "Ga": {"Vzz_1e21_V_per_m2": 0.0}}}, "structure": {"cell": {"a": 6.908}, "sites": [["Zr", "4a", 0, 0, 0], ["Cu", "16e", 0.625, 0.625, 0.625], ["Ga", "4c", 0.25, 0.25, 0.25]], "relaxed_in": "r²SCAN", "starting_structure": "a calculated one from the Alexandria database"}, "ground_state": {"method": "r²SCAN", "program": "dft", "energy_above_hull_meV_per_atom": 112, "magnetic_order": "none"}, "notes_on_the_results": {"notes": ["Among the atoms of Cu, Vzz lies along 4 different directions.", "By Löwdin's projections, Cu's d orbitals hold 9.72 electrons, and dxy + dx²−y² − (dxz + dyz)/2 − dz² is −0.04, with z along the axis of Vzz. These counts move charge from anions to cations, so they compare only between sites with like neighbours, and to about 0.03 electron. A positive imbalance makes Vzz more positive, but uneven p orbitals, which aren't counted, often outweigh it."]}, "run_times": {"this_property": ["r²SCAN single point with electric field gradients, 2 runs (6 atoms): 22 s (13×13×13 k-mesh) and 38 s (17×17×17 k-mesh) on 4 vCPUs (Intel Xeon).", "r²SCAN single point (6 atoms, 10×10×10 k-mesh): 10 s on 4 vCPUs (AMD EPYC).", "Together these used 4.7 vCPU-minutes."]}}